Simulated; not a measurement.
{"formula": "Li2Mn(SO4)2", "space_group": "P2_1/c", "property": "infrared spectrum", "method": {"name": "r²SCAN+U (U = 1.7 eV on Mn), from the harmonic vibrations at Γ and the Born charges, with those charges from Berry phases, and with the electronic permittivity in HSE06", "program": "dft", "known_error": "In our tests of r²SCAN on 200 measured infrared and Raman lines of 41 crystals, half of the frequencies were within 1.6% and nine in ten within 7%, soft ones worst, but no intensity was compared with a measurement; none of those tests was on a magnet."}, "notes": ["In our tests HSE06's electronic permittivity was 5% below the measured one in MnO, and 7 to 25% below PBEsol+U's in four oxides.", "By symmetry, the optical modes are 18Ag + 18Bg, seen in Raman spectra alone; and 20Au + 19Bu, seen in infrared spectra alone.", "Only a few kinds of bond are examined in naming a mode's motion, so it may also stretch others.", "The lines are at their harmonic, transverse frequencies. Stability away from Γ wasn't calculated. Intensities are areas, averaged over directions and for a mole of the formula as it's written. A relative one has the largest as 100, and is null where symmetry forbids the line. Brackets give the direction of the field that is absorbed. Only the main shares of the kinetic energy are given.", "The remaining notes are on the crystal's structure and ground state.", "In our tests on oxides of divalent Mn or Ni, the gap in r²SCAN with a U was mostly too narrow, by up to 1.8 eV.", "r²SCAN+U can choose the wrong magnetic order, or give one to a crystal that really has none."], "caution": "Some of these results are doubtful; see the notes after them.", "values": {"infrared_active_lines": 39, "strongest_line_cm-1": 1097, "its_intensity_km_per_mol": 1752, "total_intensity_km_per_mol": 7885, "highest_polar_longitudinal_frequency_cm-1": 1234, "lines": [{"frequency_cm-1": 64, "symmetry": "Au (∥ b)", "relative_intensity": 0, "raman_active": false, "kinetic_energy": "O 61%, Mn 23%"}, {"frequency_cm-1": 95, "symmetry": "Bu (⊥ b)", "relative_intensity": 1, "raman_active": false, "kinetic_energy": "O 60%, Mn 21%, S 16%"}, {"frequency_cm-1": 112, "symmetry": "Ag", "relative_intensity": null, "raman_active": true, "kinetic_energy": "O 71%, S 25%", "motion": "shifts SO₄ groups"}, {"frequency_cm-1": 115, "symmetry": "Bu (⊥ b)", "relative_intensity": 1, "raman_active": false, "kinetic_energy": "O 60%, Mn 33%", "motion": "turns SO₄ groups"}, {"frequency_cm-1": 119, "symmetry": "Bg", "relative_intensity": null, "raman_active": true, "kinetic_energy": "O 63%, S 28%", "motion": "shifts SO₄ groups"}, {"frequency_cm-1": 119, "symmetry": "Bu (⊥ b)", "relative_intensity": 0, "raman_active": false, "kinetic_energy": "O 85%", "motion": "turns SO₄ groups"}, {"frequency_cm-1": 125, "symmetry": "Au (∥ b)", "relative_intensity": 0, "raman_active": false, "kinetic_energy": "Mn 48%, O 44%"}, {"frequency_cm-1": 127, "symmetry": "Ag", "relative_intensity": null, "raman_active": true, "kinetic_energy": "O 69%, S 27%", "motion": "shifts SO₄ groups"}, {"frequency_cm-1": 140, "symmetry": "Au (∥ b)", "relative_intensity": 2, "raman_active": false, "kinetic_energy": "O 44%, Mn 37%, S 18%"}, {"frequency_cm-1": 141, "symmetry": "Bg", "relative_intensity": null, "raman_active": true, "kinetic_energy": "O 84%", "motion": "turns SO₄ groups"}, {"frequency_cm-1": 144, "symmetry": "Ag", "relative_intensity": null, "raman_active": true, "kinetic_energy": "O 86%", "motion": "turns SO₄ groups"}, {"frequency_cm-1": 149, "symmetry": "Bg", "relative_intensity": null, "raman_active": true, "kinetic_energy": "O 88%", "motion": "turns SO₄ groups"}, {"frequency_cm-1": 150, "symmetry": "Ag", "relative_intensity": null, "raman_active": true, "kinetic_energy": "O 72%, S 23%", "motion": "shifts SO₄ groups"}, {"frequency_cm-1": 159, "symmetry": "Au (∥ b)", "relative_intensity": 2, "raman_active": false, "kinetic_energy": "O 80%", "motion": "turns SO₄ groups"}, {"frequency_cm-1": 173, "symmetry": "Au (∥ b)", "relative_intensity": 1, "raman_active": false, "kinetic_energy": "O 54%, Mn 25%, S 17%"}, {"frequency_cm-1": 173, "symmetry": "Ag", "relative_intensity": null, "raman_active": true, "kinetic_energy": "O 87%", "motion": "turns SO₄ groups"}, {"frequency_cm-1": 176, "symmetry": "Bu (⊥ b)", "relative_intensity": 4, "raman_active": false, "kinetic_energy": "O 46%, Mn 46%"}, {"frequency_cm-1": 185, "symmetry": "Bg", "relative_intensity": null, "raman_active": true, "kinetic_energy": "O 73%, S 26%", "motion": "shifts SO₄ groups"}, {"frequency_cm-1": 198, "symmetry": "Au (∥ b)", "relative_intensity": 0, "raman_active": false, "kinetic_energy": "O 67%, Mn 26%"}, {"frequency_cm-1": 199, "symmetry": "Bu (⊥ b)", "relative_intensity": 7, "raman_active": false, "kinetic_energy": "Mn 65%, O 28%", "motion": "stretches Mn–O"}, {"frequency_cm-1": 203, "symmetry": "Au (∥ b)", "relative_intensity": 1, "raman_active": false, "kinetic_energy": "Mn 47%, O 44%"}, {"frequency_cm-1": 209, "symmetry": "Ag", "relative_intensity": null, "raman_active": true, "kinetic_energy": "O 94%", "motion": "turns SO₄ groups"}, {"frequency_cm-1": 212, "symmetry": "Bg", "relative_intensity": null, "raman_active": true, "kinetic_energy": "O 88%", "motion": "turns SO₄ groups"}, {"frequency_cm-1": 222, "symmetry": "Bu (⊥ b)", "relative_intensity": 3, "raman_active": false, "kinetic_energy": "O 72%, Mn 16%", "motion": "turns SO₄ groups"}, {"frequency_cm-1": 252, "symmetry": "Bg", "relative_intensity": null, "raman_active": true, "kinetic_energy": "O 78%"}, {"frequency_cm-1": 262, "symmetry": "Bu (⊥ b)", "relative_intensity": 9, "raman_active": false, "kinetic_energy": "Mn 52%, O 34%", "motion": "stretches Mn–O"}, {"frequency_cm-1": 271, "symmetry": "Au (∥ b)", "relative_intensity": 10, "raman_active": false, "kinetic_energy": "Mn 53%, O 37%", "motion": "stretches Mn–O"}, {"frequency_cm-1": 308, "symmetry": "Ag", "relative_intensity": null, "raman_active": true, "kinetic_energy": "Li 82%, O 17%"}, {"frequency_cm-1": 314, "symmetry": "Bg", "relative_intensity": null, "raman_active": true, "kinetic_energy": "Li 78%, O 16%"}, {"frequency_cm-1": 320, "symmetry": "Au (∥ b)", "relative_intensity": 0, "raman_active": false, "kinetic_energy": "Li 85%"}, {"frequency_cm-1": 337, "symmetry": "Bu (⊥ b)", "relative_intensity": 29, "raman_active": false, "kinetic_energy": "Li 79%, O 17%"}, {"frequency_cm-1": 360, "symmetry": "Bg", "relative_intensity": null, "raman_active": true, "kinetic_energy": "Li 81%, O 19%"}, {"frequency_cm-1": 360, "symmetry": "Bu (⊥ b)", "relative_intensity": 22, "raman_active": false, "kinetic_energy": "Li 83%"}, {"frequency_cm-1": 364, "symmetry": "Ag", "relative_intensity": null, "raman_active": true, "kinetic_energy": "Li 88%"}, {"frequency_cm-1": 376, "symmetry": "Au (∥ b)", "relative_intensity": 0, "raman_active": false, "kinetic_energy": "Li 74%, O 22%"}, {"frequency_cm-1": 401, "symmetry": "Au (∥ b)", "relative_intensity": 16, "raman_active": false, "kinetic_energy": "Li 75%, O 23%"}, {"frequency_cm-1": 408, "symmetry": "Bu (⊥ b)", "relative_intensity": 2, "raman_active": false, "kinetic_energy": "Li 59%, O 35%"}, {"frequency_cm-1": 446, "symmetry": "Bg", "relative_intensity": null, "raman_active": true, "kinetic_energy": "Li 61%, O 38%"}, {"frequency_cm-1": 446, "symmetry": "Ag", "relative_intensity": null, "raman_active": true, "kinetic_energy": "Li 82%, O 17%"}, {"frequency_cm-1": 454, "symmetry": "Au (∥ b)", "relative_intensity": 0, "raman_active": false, "kinetic_energy": "O 96%", "motion": "bends SO₄ groups"}, {"frequency_cm-1": 457, "symmetry": "Bg", "relative_intensity": null, "raman_active": true, "kinetic_energy": "O 96%", "motion": "bends SO₄ groups"}, {"frequency_cm-1": 460, "symmetry": "Ag", "relative_intensity": null, "raman_active": true, "kinetic_energy": "O 98%", "motion": "bends SO₄ groups"}, {"frequency_cm-1": 461, "symmetry": "Bu (⊥ b)", "relative_intensity": 2, "raman_active": false, "kinetic_energy": "O 97%", "motion": "bends SO₄ groups"}, {"frequency_cm-1": 469, "symmetry": "Ag", "relative_intensity": null, "raman_active": true, "kinetic_energy": "O 92%", "motion": "bends SO₄ groups"}, {"frequency_cm-1": 485, "symmetry": "Bg", "relative_intensity": null, "raman_active": true, "kinetic_energy": "O 60%, Li 39%", "motion": "bends SO₄ groups"}, {"frequency_cm-1": 487, "symmetry": "Au (∥ b)", "relative_intensity": 3, "raman_active": false, "kinetic_energy": "O 80%, Li 18%", "motion": "bends SO₄ groups"}, {"frequency_cm-1": 505, "symmetry": "Bu (⊥ b)", "relative_intensity": 0, "raman_active": false, "kinetic_energy": "O 67%, Li 31%", "motion": "bends SO₄ groups"}, {"frequency_cm-1": 602, "symmetry": "Ag", "relative_intensity": null, "raman_active": true, "kinetic_energy": "O 72%, S 26%", "motion": "bends SO₄ groups"}, {"frequency_cm-1": 605, "symmetry": "Bu (⊥ b)", "relative_intensity": 4, "raman_active": false, "kinetic_energy": "O 71%, S 26%", "motion": "bends SO₄ groups"}, {"frequency_cm-1": 608, "symmetry": "Bg", "relative_intensity": null, "raman_active": true, "kinetic_energy": "O 73%, S 24%", "motion": "bends SO₄ groups"}, {"frequency_cm-1": 609, "symmetry": "Au (∥ b)", "relative_intensity": 3, "raman_active": false, "kinetic_energy": "O 74%, S 22%", "motion": "bends SO₄ groups"}, {"frequency_cm-1": 624, "symmetry": "Au (∥ b)", "relative_intensity": 8, "raman_active": false, "kinetic_energy": "O 74%, S 23%", "motion": "bends SO₄ groups"}, {"frequency_cm-1": 627, "symmetry": "Ag", "relative_intensity": null, "raman_active": true, "kinetic_energy": "O 77%, S 21%", "motion": "bends SO₄ groups"}, {"frequency_cm-1": 630, "symmetry": "Bu (⊥ b)", "relative_intensity": 11, "raman_active": false, "kinetic_energy": "O 74%, S 23%", "motion": "bends SO₄ groups"}, {"frequency_cm-1": 633, "symmetry": "Bg", "relative_intensity": null, "raman_active": true, "kinetic_energy": "O 83%, S 16%", "motion": "bends SO₄ groups"}, {"frequency_cm-1": 643, "symmetry": "Bu (⊥ b)", "relative_intensity": 0, "raman_active": false, "kinetic_energy": "O 75%, S 21%", "motion": "bends SO₄ groups"}, {"frequency_cm-1": 644, "symmetry": "Ag", "relative_intensity": null, "raman_active": true, "kinetic_energy": "O 69%, S 25%", "motion": "bends SO₄ groups"}, {"frequency_cm-1": 649, "symmetry": "Bg", "relative_intensity": null, "raman_active": true, "kinetic_energy": "O 77%, S 20%", "motion": "bends SO₄ groups"}, {"frequency_cm-1": 658, "symmetry": "Au (∥ b)", "relative_intensity": 0, "raman_active": false, "kinetic_energy": "O 73%, S 19%", "motion": "bends SO₄ groups"}, {"frequency_cm-1": 1005, "symmetry": "Au (∥ b)", "relative_intensity": 5, "raman_active": false, "kinetic_energy": "O 97%", "motion": "stretches S–O symmetrically"}, {"frequency_cm-1": 1009, "symmetry": "Bg", "relative_intensity": null, "raman_active": true, "kinetic_energy": "O 98%", "motion": "stretches S–O symmetrically"}, {"frequency_cm-1": 1010, "symmetry": "Ag", "relative_intensity": null, "raman_active": true, "kinetic_energy": "O 98%", "motion": "stretches S–O symmetrically"}, {"frequency_cm-1": 1010, "symmetry": "Bu (⊥ b)", "relative_intensity": 0, "raman_active": false, "kinetic_energy": "O 98%", "motion": "stretches S–O symmetrically"}, {"frequency_cm-1": 1075, "symmetry": "Ag", "relative_intensity": null, "raman_active": true, "kinetic_energy": "O 57%, S 43%", "motion": "stretches S–O antisymmetrically"}, {"frequency_cm-1": 1083, "symmetry": "Bu (⊥ b)", "relative_intensity": 78, "raman_active": false, "kinetic_energy": "O 58%, S 42%", "motion": "stretches S–O antisymmetrically"}, {"frequency_cm-1": 1086, "symmetry": "Ag", "relative_intensity": null, "raman_active": true, "kinetic_energy": "O 56%, S 43%", "motion": "stretches S–O antisymmetrically"}, {"frequency_cm-1": 1095, "symmetry": "Au (∥ b)", "relative_intensity": 86, "raman_active": false, "kinetic_energy": "O 58%, S 41%", "motion": "stretches S–O antisymmetrically"}, {"frequency_cm-1": 1097, "symmetry": "Bu (⊥ b)", "relative_intensity": 100, "raman_active": false, "kinetic_energy": "O 56%, S 44%", "motion": "stretches S–O antisymmetrically"}, {"frequency_cm-1": 1101, "symmetry": "Bg", "relative_intensity": null, "raman_active": true, "kinetic_energy": "O 55%, S 45%", "motion": "stretches S–O antisymmetrically"}, {"frequency_cm-1": 1106, "symmetry": "Au (∥ b)", "relative_intensity": 0, "raman_active": false, "kinetic_energy": "O 55%, S 44%", "motion": "stretches S–O antisymmetrically"}, {"frequency_cm-1": 1164, "symmetry": "Bu (⊥ b)", "relative_intensity": 32, "raman_active": false, "kinetic_energy": "O 56%, S 43%", "motion": "stretches S–O antisymmetrically"}, {"frequency_cm-1": 1165, "symmetry": "Au (∥ b)", "relative_intensity": 7, "raman_active": false, "kinetic_energy": "O 55%, S 44%", "motion": "stretches S–O antisymmetrically"}, {"frequency_cm-1": 1178, "symmetry": "Ag", "relative_intensity": null, "raman_active": true, "kinetic_energy": "O 59%, S 41%", "motion": "stretches S–O antisymmetrically"}, {"frequency_cm-1": 1184, "symmetry": "Bg", "relative_intensity": null, "raman_active": true, "kinetic_energy": "O 55%, S 44%", "motion": "stretches S–O antisymmetrically"}, {"frequency_cm-1": 1230, "symmetry": "Bg", "relative_intensity": null, "raman_active": true, "kinetic_energy": "O 57%, S 43%", "motion": "stretches S–O antisymmetrically"}]}, "structure": {"cell": {"a": 4.991, "b": 8.321, "c": 8.852, "beta": 121.07}, "sites": [["Li", "4e", 0.0181, 0.1305, 0.6047], ["Mn", "2a", 0, 0, 0], ["S", "4e", 0.3315, 0.6976, 0.2984], ["O", "4e", 0.1768, 0.5857, 0.1494], ["O", "4e", 0.1914, 0.6392, 0.7456], ["O", "4e", 0.2886, 0.6467, 0.4449], ["O", "4e", 0.3295, 0.2037, 0.1372]], "relaxed_in": "r²SCAN+U (U = 1.7 eV on Mn)", "starting_structure": "a calculated one from the Materials Project"}, "ground_state": {"method": "r²SCAN+U", "program": "dft", "energy_above_hull_meV_per_atom": 0, "magnetic_order": "antiferromagnetic"}, "notes_on_the_results": {"notes": ["The second strongest line, at 1095 cm⁻¹, is 86% as strong as the strongest, so a small error could make them change places.", "The Born charges, as means over directions and each element's atoms, are 1.11 for Li, 2.52 for Mn, 3.64 for S and −1.50 for O. A line's dipole needn't follow from the mean Born charges, since their principal values run from −2.65 to −0.86 for O."]}, "run_times": {"this_property": ["r²SCAN+U finite-difference Γ-point phonons with their ground state (26 atoms, 36 k-points, spin-polarised): 9.2 min on 16 vCPUs (AMD EPYC).", "r²SCAN+U single point with Berry-phase polarisation, 40 runs (26 atoms, 45 k-points, spin-polarised): 11 to 20 s each on 16 vCPUs (AMD EPYC), summing to 10 min.", "HSE06 single point (26 atoms, 8 k-points, spin-polarised): 18 s on 16 vCPUs (AMD EPYC).", "HSE06 DFPT permittivity and Born charges with their ground state (26 atoms, 8 k-points, further k-points of its own for the field's response, spin-polarised): 6.5 min on 16 vCPUs (AMD EPYC).", "Together these used 6.9 vCPU-hours."]}}